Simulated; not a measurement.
{"what": "The passage of one In atom through monolayer 1H-MoS₂ with two S vacancies, one in each face and as close as they can be, at 6% biaxial tension.", "series": ["Metals through monolayer 1H-MoS₂ with two S vacancies, one in each face and as close as they can be, at 6% biaxial tension (the metal changes)", "In through monolayer 1H-MoS₂ with two S vacancies, one in each face and as close as they can be, under biaxial tension (the strain changes)"], "method": "Plane-wave PAW DFT in our DFT code, with a smooth cutoff about 450 eV, Gaussian smearing of 0.01 eV, a dipole correction and a search for lower electronic states at each minimum and top. Structures, and every value that names no other method, are from r²SCAN+rVV10 on Γ alone, at its own lattice constant. The values of HSE06+rVV10, rev-vdW-DF2, RPBE are single points at those structures, and not their own minima or saddles. HSE06's rVV10 has our DFT code's own fitted damping. RPBE has no dispersion. Each value under energies includes the change that r²SCAN+rVV10 gave on a Γ-centred 3×3 k-mesh. The periodic cell is neutral, with one guest, and the sheet free-standing, with no substrate, metal film or field. Energies are static, with no zero-point or thermal terms, and with collinear spin and no spin–orbit coupling.", "search": "The learned potential PET-MAD-S 1.6 proposed the structures: it dropped the atom on up to ten spots of each face (or of one, where they're alike) and put it at 16 random places in the sheet, all within 2.5 Å of the defect's middle, and relaxed 8 ways through, of which 2 had their minima relaxed in DFT. The minima and tops given here were then relaxed in r²SCAN+rVV10, with every atom free and the cell fixed, the tops by a climbing elastic band. The atom was also dropped into the widest channel in r²SCAN+rVV10 itself. The path is the lowest over all those hops, which may be joined through copies by symmetry. Hops that looked far lower than the highest weren't climbed. No path was tried on which the atom stays behind in place of one of the sheet's, so a lower route may exist.", "lab_check": "The barriers are unchecked, as we found no measured one for a metal's passage through a known opening. Against related measurements, mostly on supported sheets or bulk crystals, r²SCAN+rVV10 missed two of our marks. Taking a top under the free atom's energy plus 0.3 eV as passable, it gave 4 of 5 reported outcomes (3 of them inferred with DFT's help), but not the only one that was blocked, Au at bilayer silica. For K on graphene it gave a binding 46% (0.46 eV) stronger, and a height just over 7% lower, than those on graphite, against marks of 25% and 7%. It met our marks on 6 bond lengths in graphene's holes (1.2% off on average; 4 are EXAFS fits of N-doped carbon powders) and on adatoms' sites and magnetism (5 of 6 right, but not Co's site).", "known_errors": "The search can miss a lower path or minimum. A second one, with other random starts and twice the effort, moved 5 of 58 random cases' barriers by over 0.1 eV: one down by 0.4 eV (53%), and four up by 8 to 14%. Another learned potential led DFT to a barrier over 0.1 eV lower in 2 of 27 (by 4 to 5%), and to such a deeper minimum in 1 of 28 (by 7% of its binding). Cells about twice as large moved 10 barriers by 0.05 eV on average (1.5% of their mean, but 45% of the smallest), and their binding energies by up to 7%, though the cases that depend most on the k-mesh weren't among them. In 4 cases VASP, on the same structures, differed by up to 0.02 eV in the barrier (at most 8%) and up to 0.13 eV in the binding energy (29% of that one).", "definitions": "A minimum counts if the guest has pulled none of the sheet's atoms from its place and lies within 3.3 Å of the defect's axis, or else only where no other was found. A landing is the lowest such one that an atom dropped from that side relaxed into, which can lie within the sheet, or at which the proposed paths stopped at over 2.1 Å from the middle on that side, if the way from there has the same top. A barrier is the path's top over that landing, so it leaves out the energy to get away again afterwards. The binding energy is the free atom's and the empty sheet's, less that of the deepest minimum that counts, which needn't lie on the path. A height is over the sheet's middle plane, as that lies about the atom. The solid metal is tetragonal In.", "doubts": ["Some of these results are doubtful; see the notes after them."], "empty_sheet": {"cell": "Mo27S52", "unstrained_lattice_constant_A": 3.172, "faces_are_alike": true, "widest_straight_channel_radius_to_the_nuclei_A": 1.88, "cell_moment_muB": {"r²SCAN+rVV10": 0.0, "HSE06+rVV10": 0.0, "rev-vdW-DF2": 0.0, "RPBE": 0.0}, "highest_filled_and_lowest_empty_level_from_the_upper_vacuum_eV": {"r²SCAN+rVV10": [-5.77, -5.45], "HSE06+rVV10": [-6.1, -5.48]}, "about": "This is the lowest form that was found from starts near the plain cut. One whose atoms have hopped to other sites could be lower.", "largest_move_as_the_opening_relaxed_A": 0.12}, "free_atom_moment_muB": {"r²SCAN+rVV10": 1.0, "HSE06+rVV10": 1.0, "rev-vdW-DF2": 1.0, "RPBE": 1.0}, "outcome": "In r²SCAN+rVV10 the cell's moment is 1 μB at the upper landing and 3 at the top, so the barrier assumes that the spin changes freely on the way. In r²SCAN+rVV10 the opening holds the atom 1.3 eV more tightly than the perfect sheet does, so getting away costs more than passing.", "energies": {"barrier_from_above_eV": {"r²SCAN+rVV10": 0.6, "HSE06+rVV10": 0.16, "rev-vdW-DF2": 1.13, "RPBE": 1.22}, "binding_energy_eV": {"r²SCAN+rVV10": 3.64, "HSE06+rVV10": 5.06, "rev-vdW-DF2": 2.64, "RPBE": 1.69}, "top_over_the_free_atom_eV": {"r²SCAN+rVV10": -2.74, "HSE06+rVV10": -3.95, "rev-vdW-DF2": -1.59, "RPBE": -0.66}, "top_over_the_deepest_minimum_eV": {"r²SCAN+rVV10": 0.9, "HSE06+rVV10": 1.12, "rev-vdW-DF2": 1.06, "RPBE": 1.03}, "deepest_minimum_over_the_solid_metal_eV": {"r²SCAN+rVV10": -0.99}, "top_over_the_solid_metal_eV": {"r²SCAN+rVV10": -0.09}, "deepest_minimum_over_an_adatom_on_the_perfect_sheet_eV": {"r²SCAN+rVV10": -1.33, "HSE06+rVV10": -2.49, "rev-vdW-DF2": -0.54, "RPBE": -0.18}, "top_over_an_adatom_on_the_perfect_sheet_eV": {"r²SCAN+rVV10": -0.43, "HSE06+rVV10": -1.37, "rev-vdW-DF2": 0.52, "RPBE": 0.85}}, "agreement": {"barrier_from_above": "The 4 functionals span 1.06 eV (177% of r²SCAN+rVV10's value), and agree on the sign.", "binding_energy": "The 4 functionals span 3.37 eV (93% of r²SCAN+rVV10's value), and agree on the sign.", "top_over_the_free_atom": "The 4 functionals span 3.29 eV (120% of r²SCAN+rVV10's value), and agree on the sign."}, "landing_from_above": {"height_A": 1.57, "nearest_neighbours_A": {"Mo": [2.7, 2.79, 2.79]}, "guest_hirshfeld_moment_muB": 0.14, "guest_bader_charge_e": 0.26, "largest_move_of_a_sheet_atom_A": 0.51, "cell_moment_muB": {"r²SCAN+rVV10": 1.0, "HSE06+rVV10": 1.0, "rev-vdW-DF2": 1.0, "RPBE": 1.0}, "highest_filled_and_lowest_empty_level_from_the_upper_vacuum_eV": {"r²SCAN+rVV10": [-5.69, -5.52], "HSE06+rVV10": [-5.99, -5.49]}}, "deepest_minimum": {"height_A": -0.0, "nearest_neighbours_A": {"Mo": [2.74, 2.76, 2.91]}, "guest_hirshfeld_moment_muB": 0.08, "guest_bader_charge_e": 0.27, "sheet_bonds_made": ["Mo–S from 4.24 to 2.59 Å", "Mo–S from 4.24 to 2.59 Å"], "largest_move_of_a_sheet_atom_A": 1.62, "cell_moment_muB": {"r²SCAN+rVV10": 1.0, "HSE06+rVV10": 1.0, "rev-vdW-DF2": 1.0, "RPBE": 1.0}, "highest_filled_and_lowest_empty_level_from_the_upper_vacuum_eV": {"r²SCAN+rVV10": [-5.85, -5.4], "HSE06+rVV10": [-6.17, -5.36]}}, "top_of_the_path": {"height_A": 0.0, "nearest_neighbours_A": {"Mo": [2.6, 2.62, 2.7]}, "guest_hirshfeld_moment_muB": 0.15, "guest_bader_charge_e": 0.19, "largest_move_of_a_sheet_atom_A": 0.94, "cell_moment_muB": {"r²SCAN+rVV10": 3.0, "HSE06+rVV10": 3.0, "rev-vdW-DF2": 3.0, "RPBE": 3.0}, "highest_filled_and_lowest_empty_level_from_the_upper_vacuum_eV": {"r²SCAN+rVV10": [-5.86, -5.51], "HSE06+rVV10": [-6.17, -5.45]}, "energy_of_bending_the_sheet_alone_eV": 1.2}, "path": {"about": "From above to below, in r²SCAN+rVV10, without the finer mesh. Energies count from the landing from above, and the images' include the smearing's entropy.", "steps": [{"minimum_eV": 0.0, "height_A": 1.57, "nearest_neighbours_A": {"Mo": [2.7, 2.79, 2.79]}}, {"hop": "climbed", "top_eV": 0.64, "images_height_A": [1.57, 1.27, 0.65, 0.0, -0.68, -1.31, -1.57], "images_eV": [0.0, 0.07, 0.49, 0.69, 0.47, 0.05, 0.0], "images_cell_moment_muB": [1.0, 3.0, 1.0, 1.0, 1.0, 3.0, 1.0]}, {"minimum_eV": 0.0, "height_A": -1.57, "nearest_neighbours_A": {"Mo": [2.7, 2.79, 2.79]}}], "crosses_this_far_from_the_axis_A": 0.2}, "structures": {"about": "Cartesian positions in Å, from r²SCAN+rVV10, of the guest and of 24 of the sheet's atoms about its way.", "cell": [[15.132, 8.737, 0.0], [-15.132, 8.737, 0.0], [0.0, 0.0, 17.0]], "empty": ["Mo 3.30 -1.90 0.00", "Mo 1.60 0.91 0.00", "S 3.27 0.02 1.50", "S 3.27 0.02 -1.50", "Mo 5.02 0.98 0.00", "Mo -1.61 0.93 0.00", "Mo -3.36 3.86 0.00", "S -1.65 2.82 1.50", "S -1.65 2.82 -1.50", "Mo 0.00 3.81 0.00", "S 1.65 2.81 1.50", "S 1.65 2.81 -1.50", "Mo 3.35 3.85 0.00", "Mo -1.66 -4.83 0.00", "Mo -3.30 -1.90 0.00", "S -1.61 -2.84 1.50", "S -1.61 -2.84 -1.50", "Mo 1.66 -4.83 0.00", "Mo 0.01 -1.84 0.00", "S 1.62 -2.84 1.50", "S 1.62 -2.84 -1.50", "Mo -5.02 0.98 0.00", "S -3.27 0.02 1.50", "S -3.27 0.02 -1.50"], "landing_from_above": ["In 0.10 0.06 1.59", "Mo 3.38 -1.93 0.03", "Mo 2.03 1.17 0.08", "S 3.54 0.00 1.57", "S 3.46 0.00 -1.48", "Mo 5.14 0.96 0.01", "Mo -1.96 1.03 -0.03", "Mo -3.38 3.91 -0.01", "S -1.72 2.93 1.51", "S -1.69 2.93 -1.49", "Mo 0.02 3.90 0.03", "S 1.76 3.06 1.56", "S 1.73 3.00 -1.48", "Mo 3.40 3.97 0.01", "Mo -1.73 -4.91 -0.02", "Mo -3.40 -1.96 0.01", "S -1.74 -3.01 1.52", "S -1.77 -2.98 -1.53", "Mo 1.70 -4.88 -0.01", "Mo -0.09 -2.21 -0.03", "S 1.68 -2.95 1.51", "S 1.70 -2.93 -1.49", "Mo -5.12 0.95 -0.02", "S -3.48 -0.01 1.52", "S -3.47 -0.04 -1.53"], "deepest_minimum": ["In -0.52 0.57 0.00", "Mo 3.45 -1.97 0.00", "Mo 2.15 1.20 0.00", "S 3.54 -0.05 1.53", "S 3.54 -0.05 -1.53", "Mo 5.18 0.88 0.00", "Mo -3.04 1.67 0.00", "Mo -3.25 4.24 0.00", "S -1.67 3.09 1.51", "S -1.67 3.09 -1.51", "Mo 0.12 3.98 0.00", "S 1.78 3.06 1.53", "S 1.78 3.06 -1.53", "Mo 3.41 3.98 0.00", "Mo -1.72 -4.89 0.00", "Mo -3.50 -2.07 0.00", "S -1.78 -2.97 1.52", "S -1.78 -2.97 -1.52", "Mo 1.77 -4.86 0.00", "Mo 0.01 -2.29 0.00", "S 1.78 -2.95 1.52", "S 1.78 -2.95 -1.52", "Mo -5.41 0.70 0.00", "S -3.67 -0.14 1.52", "S -3.67 -0.14 -1.52"], "top_of_the_path": ["In 0.08 0.24 0.00", "Mo 3.46 -1.98 0.00", "Mo 2.44 1.31 0.00", "S 3.66 -0.07 1.55", "S 3.66 -0.07 -1.55", "Mo 5.27 0.88 0.00", "Mo -2.34 1.23 0.00", "Mo -3.41 4.01 0.00", "S -1.75 3.06 1.52", "S -1.75 3.06 -1.52", "Mo -0.01 3.97 0.00", "S 1.75 3.10 1.53", "S 1.75 3.10 -1.53", "Mo 3.39 4.06 0.00", "Mo -1.77 -4.93 0.00", "Mo -3.46 -1.98 0.00", "S -1.82 -3.02 1.53", "S -1.82 -3.02 -1.53", "Mo 1.76 -4.92 0.00", "Mo -0.03 -2.46 0.00", "S 1.78 -3.02 1.52", "S 1.78 -3.02 -1.52", "Mo -5.24 0.91 0.00", "S -3.63 -0.06 1.55", "S -3.63 -0.06 -1.55"]}, "notes_on_the_results": {"doubts": ["At the top an electronic state lies 0.05 eV under the one that the band followed. Its energy is given, though the structure isn't that state's own saddle."]}, "run_times": ["relaxation with r²SCAN+rVV10 in our DFT code (3 atoms): 6 s on 8 vCPUs (AMD EPYC).", "starting structures, relaxed by the learned potential PET-MAD-S 1.6 (79 atoms): 60 s on 4 vCPUs (AMD EPYC).", "r²SCAN+rVV10 relaxations in our DFT code, with searches for lower electronic states, 19 runs (79 to 80 atoms): 336 to 1,759 s each on 16 vCPUs (AMD EPYC, AMD EPYC 9755, Intel Xeon).", "a search for resting places and paths, by the learned potential PET-MAD-S 1.6 (80 atoms): 684 s on 8 vCPUs (AMD EPYC).", "r²SCAN+rVV10 climbing elastic band in our DFT code, with a search for lower electronic states at its top, 3 runs (80 atoms): 2,900 to 3,742 s each on 16 vCPUs (AMD EPYC 9755, Intel Xeon).", "single points in our DFT code, with searches for lower electronic states, by r²SCAN+rVV10, rev-vdW-DF2, RPBE, 5 runs (1 to 80 atoms): 237 to 2,545 s each on 16 vCPUs (AMD EPYC, AMD EPYC 9755, Intel Xeon).", "HSE06+rVV10 single point in our DFT code, started from r²SCAN+rVV10's, with searches for lower electronic states, 4 runs (1 to 80 atoms): 30 to 79 s each on one H100.", "single points in our DFT code, with searches for lower electronic states, by r²SCAN+rVV10 (79 atoms): 472 s on 16 vCPUs (Intel Xeon).", "HSE06+rVV10 single point in our DFT code, started from r²SCAN+rVV10's, with searches for lower electronic states (79 atoms): 69 s on one H200.", "r²SCAN+rVV10 relaxation of the solid metal in our DFT code (1 atoms): 17 s on 8 vCPUs (AMD EPYC)."]}